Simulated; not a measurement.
{"material": "amorphous Nb₀.₈Pr₀.₂O₂.₃ on GaN", "family": "amorphous insulators on GaN and silicon carbide", "design": {"channel": "GaN", "host": "Nb", "guest": "Pr", "share": 0.2, "nitrogen": 0}, "what": "one periodic stack of amorphous Nb₀.₈Pr₀.₂O₂.₃ and GaN(0001), with two interfaces", "formula": "Ga120Nb24Pr6H18N120O78", "method": "Quenched from the melt with the learned potential PET-MAD, and partly relaxed in r²SCAN (our DFT code) with the channel's inner planes held. The barriers use this stack's line-up, HSE06 edges for the channel, and dielectric-dependent PBE0 edges for the vibrating glass. The channel is two mirrored halves, whose backs are capped with hydrogen and face each other across a gap.", "check_against_measurements": {"summary": "Barriers for holes were compared with 18 photoemission values from three groups, mostly of simple oxides on GaN. A change of insulator within one group's values was 0.63 eV off, against 1.03 eV for predicting no change, but among the metal oxides alone it was hardly better than predicting no change. Barriers for electrons failed the same check (1.6 eV off, no better than no change), and oxynitrides, the interface's own dipole and the other properties are unchecked.", "properties": {"barrier for holes": {"bar": "missed, with an error in a change of 0.63 eV, where 0.5 was allowed and predicting no change gives 1.03", "least_change_taken_as_resolved": "0.65 eV"}}, "failed": {"barrier for electrons": "an error in a change of 1.63 eV, against a bar of 0.50 and 1.60 for predicting no change"}}, "known_limit": "Against 12 measured cases on GaN and SiC, ten of this method's conduction edges were within about 0.8 eV, as often high as low. MgO's was about 3 eV too low, and that of an oxide of Al and Ti 1.5 eV too high. So a change in the barrier for electrons between insulators was no better than predicting none. Where our DFT code holds a lanthanide's 4f shell in the core, it uses pslibrary's PAW files with an added f projector. That projector was set by agreement with VASP, so a repeat in VASP isn't wholly independent.", "caveats": ["The learned potential treated Pr as La. DFT has Pr with its 4f shell in the core, so the edges leave out any 4f levels.", "By our own rule, a cell is partly crystallised if its cations' strongest Bragg peak is over half a perfect crystal's. Glassy ones have 0.15 to 0.4 of it, and some lie between.", "The hybrid's gaps of these glasses can miss those of real films by about 2 eV either way. Silica's is 9.9 eV against a measured 8.9 (Afanas'ev and Stesmans, 2000), and MgO's barriers on GaN are 2.3 eV for holes and 0.1 for electrons, against a measured 1.2 and 2.8 (Supardan and colleagues, 2019)."], "quench_ps": 14.1, "partly_crystallised": false, "strongest_bragg_peak_of_the_cations": 0.291, "barriers_ev": {"electrons": 1.178, "holes": 1.029}, "r2scan_gap_at_one_k_point_ev": 2.425, "largest_force_left_ev_angstrom": 0.114, "structure_from_learned_potential": {"lattice_angstrom": [[9.567, 5.524, 0.0], [-9.567, 5.524, 0.0], [0.0, 0.0, 47.641]], "sites_fractional": [["Ga", 0.9985, 0.5015, 0.5874], ["Ga", 0.1711, 0.8357, 0.5895], ["Ga", 0.9957, 0.0001, 0.59], ["Ga", 0.1625, 0.3314, 0.5878], ["Ga", 0.3322, 0.6648, 0.5872], ["Ga", 0.3328, 0.1687, 0.59], ["Ga", 0.5009, 0.4999, 0.5895], ["Ga", 0.6647, 0.8356, 0.5905], ["Ga", 0.5008, 0.0054, 0.586], ["Ga", 0.6688, 0.3381, 0.5882], ["Ga", 0.8326, 0.67, 0.5897], ["Ga", 0.8311, 0.1669, 0.5884], ["N", 0.1662, 0.6677, 0.5751], ["N", 0.3322, 0.0034, 0.5754], ["N", 0.1644, 0.1644, 0.576], ["N", 0.3327, 0.4971, 0.576], ["N", 0.4985, 0.8341, 0.5754], ["N", 0.4987, 0.3331, 0.5756], ["N", 0.6651, 0.6696, 0.5761], ["N", 0.8307, 0.9996, 0.5753], ["N", 0.6694, 0.1729, 0.5745], ["N", 0.8349, 0.5064, 0.575], ["N", 0.0027, 0.8357, 0.5772], ["N", 0.9973, 0.3342, 0.575], ["Ga", 0.1665, 0.6671, 0.5342], ["Ga", 0.3327, 0.0007, 0.5344], ["Ga", 0.1663, 0.1656, 0.5348], ["Ga", 0.3336, 0.4992, 0.5345], ["Ga", 0.5007, 0.8333, 0.5343], ["Ga", 0.4996, 0.333, 0.5347], ["Ga", 0.6665, 0.6673, 0.5349], ["Ga", 0.8329, 0.9996, 0.5346], ["Ga", 0.6679, 0.1683, 0.5339], ["Ga", 0.8335, 0.5012, 0.5342], ["Ga", 0.0004, 0.8337, 0.5352], ["Ga", 0.9993, 0.3331, 0.5341], ["N", 0.0, 0.5, 0.521], ["N", 0.1667, 0.8333, 0.521], ["N", 0.0, 0.0, 0.521], ["N", 0.1667, 0.3333, 0.521], ["N", 0.3333, 0.6667, 0.521], ["N", 0.3333, 0.1667, 0.521], ["N", 0.5, 0.5, 0.521], ["N", 0.6667, 0.8333, 0.521], ["N", 0.5, 0.0, 0.521], ["N", 0.6667, 0.3333, 0.521], ["N", 0.8333, 0.6667, 0.521], ["N", 0.8333, 0.1667, 0.521], ["Ga", 0.0, 0.5, 0.4799], ["Ga", 0.1667, 0.8333, 0.4799], ["Ga", 0.0, 0.0, 0.4799], ["Ga", 0.1667, 0.3333, 0.4799], ["Ga", 0.3333, 0.6667, 0.4799], ["Ga", 0.3333, 0.1667, 0.4799], ["Ga", 0.5, 0.5, 0.4799], ["Ga", 0.6667, 0.8333, 0.4799], ["Ga", 0.5, 0.0, 0.4799], ["Ga", 0.6667, 0.3333, 0.4799], ["Ga", 0.8333, 0.6667, 0.4799], ["Ga", 0.8333, 0.1667, 0.4799], ["N", 0.1667, 0.6667, 0.4665], ["N", 0.3333, 1.0, 0.4665], ["N", 0.1667, 0.1667, 0.4665], ["N", 0.3333, 0.5, 0.4665], ["N", 0.5, 0.8333, 0.4665], ["N", 0.5, 0.3333, 0.4665], ["N", 0.6667, 0.6667, 0.4665], ["N", 0.8333, 1.0, 0.4665], ["N", 0.6667, 0.1667, 0.4665], ["N", 0.8333, 0.5, 0.4665], ["N", 0.0, 0.8333, 0.4665], ["N", 1.0, 0.3333, 0.4665], ["Ga", 0.1667, 0.6667, 0.4254], ["Ga", 0.3333, 1.0, 0.4254], ["Ga", 0.1667, 0.1667, 0.4254], ["Ga", 0.3333, 0.5, 0.4254], ["Ga", 0.5, 0.8333, 0.4254], ["Ga", 0.5, 0.3333, 0.4254], ["Ga", 0.6667, 0.6667, 0.4254], ["Ga", 0.8333, 1.0, 0.4254], ["Ga", 0.6667, 0.1667, 0.4254], ["Ga", 0.8333, 0.5, 0.4254], ["Ga", 0.0, 0.8333, 0.4254], ["Ga", 1.0, 0.3333, 0.4254], ["N", 0.0, 0.5, 0.412], ["N", 0.1667, 0.8333, 0.412], ["N", 0.0, 0.0, 0.412], ["N", 0.1667, 0.3333, 0.412], ["N", 0.3333, 0.6667, 0.412], ["N", 0.3333, 0.1667, 0.412], ["N", 0.5, 0.5, 0.412], ["N", 0.6667, 0.8333, 0.412], ["N", 0.5, 0.0, 0.412], ["N", 0.6667, 0.3333, 0.412], ["N", 0.8333, 0.6667, 0.412], ["N", 0.8333, 0.1667, 0.412], ["Ga", 0.0, 0.5, 0.3709], ["Ga", 0.1667, 0.8333, 0.3709], ["Ga", 0.0, 0.0, 0.3709], ["Ga", 0.1667, 0.3333, 0.3709], ["Ga", 0.3333, 0.6667, 0.3709], ["Ga", 0.3333, 0.1667, 0.3709], ["Ga", 0.5, 0.5, 0.3709], ["Ga", 0.6667, 0.8333, 0.3709], ["Ga", 0.5, 0.0, 0.3709], ["Ga", 0.6667, 0.3333, 0.3709], ["Ga", 0.8333, 0.6667, 0.3709], ["Ga", 0.8333, 0.1667, 0.3709], ["N", 0.1667, 0.6667, 0.3574], ["N", 0.3333, 1.0, 0.3574], ["N", 0.1667, 0.1667, 0.3574], ["N", 0.3333, 0.5, 0.3574], ["N", 0.5, 0.8333, 0.3574], ["N", 0.5, 0.3333, 0.3574], ["N", 0.6667, 0.6667, 0.3574], ["N", 0.8333, 1.0, 0.3574], ["N", 0.6667, 0.1667, 0.3574], ["N", 0.8333, 0.5, 0.3574], ["N", 0.0, 0.8333, 0.3574], ["N", 1.0, 0.3333, 0.3574], ["H", 0.3333, 1.0, 0.336], ["H", 0.1667, 0.1667, 0.336], ["H", 0.3333, 0.5, 0.336], ["H", 0.5, 0.8333, 0.336], ["H", 0.6667, 0.6667, 0.336], ["H", 0.6667, 0.1667, 0.336], ["H", 0.8333, 0.5, 0.336], ["H", 0.0, 0.8333, 0.336], ["H", 1.0, 0.3333, 0.336], ["Ga", 0.0004, 0.501, 0.0013], ["Ga", 0.163, 0.8368, 0.9994], ["Ga", 0.9982, 0.0004, 0.001], ["Ga", 0.1626, 0.3303, 0.9988], ["Ga", 0.3334, 0.6688, 0.0066], ["Ga", 0.3347, 0.1661, 0.9979], ["Ga", 0.5018, 0.5001, 0.9967], ["Ga", 0.663, 0.8339, 0.0005], ["Ga", 0.4869, 0.9945, 0.0023], ["Ga", 0.673, 0.3401, 0.9983], ["Ga", 0.8313, 0.6684, 0.0014], ["Ga", 0.8263, 0.1635, 0.9993], ["N", 0.1667, 0.6704, 0.0135], ["N", 0.326, 0.9998, 0.0147], ["N", 0.1682, 0.1682, 0.0125], ["N", 0.3318, 0.4986, 0.0118], ["N", 0.4984, 0.8338, 0.0158], ["N", 0.5026, 0.3354, 0.0119], ["N", 0.6621, 0.6666, 0.0132], ["N", 0.8305, 0.0007, 0.0135], ["N", 0.6599, 0.1663, 0.0125], ["N", 0.8347, 0.5025, 0.0141], ["N", 0.9978, 0.8339, 0.0146], ["N", 0.9957, 0.3298, 0.0127], ["Ga", 0.1655, 0.6679, 0.0552], ["Ga", 0.3319, 0.0003, 0.0548], ["Ga", 0.1676, 0.1665, 0.0538], ["Ga", 0.3338, 0.4979, 0.0544], ["Ga", 0.5014, 0.8346, 0.0561], ["Ga", 0.5006, 0.3334, 0.0533], ["Ga", 0.6656, 0.6662, 0.0541], ["Ga", 0.8332, 0.0003, 0.0544], ["Ga", 0.6661, 0.1675, 0.054], ["Ga", 0.8327, 0.4999, 0.0548], ["Ga", 1.0, 0.8335, 0.0548], ["Ga", 0.9994, 0.3321, 0.0541], ["N", 0.0, 0.5, 0.0679], ["N", 0.1667, 0.8333, 0.0679], ["N", 0.0, 0.0, 0.0679], ["N", 0.1667, 0.3333, 0.0679], ["N", 0.3333, 0.6667, 0.0679], ["N", 0.3333, 0.1667, 0.0679], ["N", 0.5, 0.5, 0.0679], ["N", 0.6667, 0.8333, 0.0679], ["N", 0.5, 0.0, 0.0679], ["N", 0.6667, 0.3333, 0.0679], ["N", 0.8333, 0.6667, 0.0679], ["N", 0.8333, 0.1667, 0.0679], ["Ga", 0.0, 0.5, 0.109], ["Ga", 0.1667, 0.8333, 0.109], ["Ga", 0.0, 0.0, 0.109], ["Ga", 0.1667, 0.3333, 0.109], ["Ga", 0.3333, 0.6667, 0.109], ["Ga", 0.3333, 0.1667, 0.109], ["Ga", 0.5, 0.5, 0.109], ["Ga", 0.6667, 0.8333, 0.109], ["Ga", 0.5, 0.0, 0.109], ["Ga", 0.6667, 0.3333, 0.109], ["Ga", 0.8333, 0.6667, 0.109], ["Ga", 0.8333, 0.1667, 0.109], ["N", 0.1667, 0.6667, 0.1225], ["N", 0.3333, 1.0, 0.1225], ["N", 0.1667, 0.1667, 0.1225], ["N", 0.3333, 0.5, 0.1225], ["N", 0.5, 0.8333, 0.1225], ["N", 0.5, 0.3333, 0.1225], ["N", 0.6667, 0.6667, 0.1225], ["N", 0.8333, 1.0, 0.1225], ["N", 0.6667, 0.1667, 0.1225], ["N", 0.8333, 0.5, 0.1225], ["N", 0.0, 0.8333, 0.1225], ["N", 1.0, 0.3333, 0.1225], ["Ga", 0.1667, 0.6667, 0.1635], ["Ga", 0.3333, 1.0, 0.1635], ["Ga", 0.1667, 0.1667, 0.1635], ["Ga", 0.3333, 0.5, 0.1635], ["Ga", 0.5, 0.8333, 0.1635], ["Ga", 0.5, 0.3333, 0.1635], ["Ga", 0.6667, 0.6667, 0.1635], ["Ga", 0.8333, 1.0, 0.1635], ["Ga", 0.6667, 0.1667, 0.1635], ["Ga", 0.8333, 0.5, 0.1635], ["Ga", 0.0, 0.8333, 0.1635], ["Ga", 1.0, 0.3333, 0.1635], ["N", 0.0, 0.5, 0.177], ["N", 0.1667, 0.8333, 0.177], ["N", 0.0, 0.0, 0.177], ["N", 0.1667, 0.3333, 0.177], ["N", 0.3333, 0.6667, 0.177], ["N", 0.3333, 0.1667, 0.177], ["N", 0.5, 0.5, 0.177], ["N", 0.6667, 0.8333, 0.177], ["N", 0.5, 0.0, 0.177], ["N", 0.6667, 0.3333, 0.177], ["N", 0.8333, 0.6667, 0.177], ["N", 0.8333, 0.1667, 0.177], ["Ga", 0.0, 0.5, 0.2181], ["Ga", 0.1667, 0.8333, 0.2181], ["Ga", 0.0, 0.0, 0.2181], ["Ga", 0.1667, 0.3333, 0.2181], ["Ga", 0.3333, 0.6667, 0.2181], ["Ga", 0.3333, 0.1667, 0.2181], ["Ga", 0.5, 0.5, 0.2181], ["Ga", 0.6667, 0.8333, 0.2181], ["Ga", 0.5, 0.0, 0.2181], ["Ga", 0.6667, 0.3333, 0.2181], ["Ga", 0.8333, 0.6667, 0.2181], ["Ga", 0.8333, 0.1667, 0.2181], ["N", 0.1667, 0.6667, 0.2315], ["N", 0.3333, 1.0, 0.2315], ["N", 0.1667, 0.1667, 0.2315], ["N", 0.3333, 0.5, 0.2315], ["N", 0.5, 0.8333, 0.2315], ["N", 0.5, 0.3333, 0.2315], ["N", 0.6667, 0.6667, 0.2315], ["N", 0.8333, 1.0, 0.2315], ["N", 0.6667, 0.1667, 0.2315], ["N", 0.8333, 0.5, 0.2315], ["N", 0.0, 0.8333, 0.2315], ["N", 1.0, 0.3333, 0.2315], ["H", 0.3333, 1.0, 0.2529], ["H", 0.1667, 0.1667, 0.2529], ["H", 0.3333, 0.5, 0.2529], ["H", 0.5, 0.8333, 0.2529], ["H", 0.6667, 0.6667, 0.2529], ["H", 0.6667, 0.1667, 0.2529], ["H", 0.8333, 0.5, 0.2529], ["H", 0.0, 0.8333, 0.2529], ["H", 1.0, 0.3333, 0.2529], ["O", 0.5038, 0.3052, 0.8617], ["Nb", 0.6415, 0.0076, 0.6486], ["O", 0.0819, 0.661, 0.847], ["Pr", 0.6059, 0.2173, 0.8249], ["O", 0.6839, 0.6549, 0.6755], ["O", 0.638, 0.925, 0.9112], ["O", 0.7908, 0.1956, 0.7323], ["Nb", 0.8215, 0.3519, 0.7661], ["O", 0.3384, 0.08, 0.6878], ["O", 0.927, 0.9565, 0.8595], ["O", 0.2126, 0.8364, 0.6279], ["O", 0.8364, 0.8442, 0.9126], ["O", 0.9971, 0.5008, 0.6265], ["O", 0.8185, 0.1464, 0.6274], ["Nb", 0.9717, 0.4724, 0.6641], ["O", 0.7479, 0.094, 0.8629], ["O", 0.3091, 0.5578, 0.926], ["O", 0.0438, 0.3753, 0.8604], ["Nb", 0.6356, 0.5943, 0.8603], ["O", 0.1168, 0.2918, 0.6255], ["O", 0.3595, 0.1535, 0.9604], ["O", 0.7259, 0.3848, 0.9594], ["O", 0.3441, 0.1165, 0.9027], ["Nb", 0.1722, 0.3815, 0.9238], ["O", 0.6911, 0.187, 0.7831], ["O", 0.1149, 0.9182, 0.9137], ["Nb", 0.546, 0.4584, 0.7862], ["O", 0.1518, 0.3179, 0.9601], ["O", 0.9258, 0.48, 0.7979], ["O", 0.8144, 0.6435, 0.8564], ["O", 0.9607, 0.9908, 0.6288], ["O", 0.83, 0.5001, 0.6753], ["O", 0.4563, 0.8583, 0.6668], ["O", 0.5092, 0.4967, 0.9585], ["O", 0.6758, 0.4045, 0.7926], ["O", 0.148, 0.8537, 0.9612], ["O", 0.6378, 0.6095, 0.7642], ["O", 0.9247, 0.1431, 0.9006], ["Nb", 0.1672, 0.9889, 0.7529], ["O", 0.97, 0.3055, 0.6736], ["O", 0.795, 0.9056, 0.7287], ["O", 0.4793, 0.3455, 0.7441], ["O", 0.2586, 0.3043, 0.9015], ["Nb", 0.3062, 0.967, 0.9328], ["O", 0.1722, 0.1549, 0.7376], ["O", 0.1725, 0.5067, 0.8096], ["O", 0.1429, 0.0037, 0.7915], ["O", 0.9826, 0.9841, 0.9625], ["Nb", 0.8046, 0.9688, 0.8823], ["Nb", 0.2837, 0.7524, 0.6511], ["O", 0.4366, 0.9296, 0.9655], ["Pr", 0.8027, 0.6986, 0.7245], ["Nb", 0.8915, 0.4706, 0.934], ["O", 0.3303, 0.1756, 0.6289], ["Nb", 0.3298, 0.209, 0.6672], ["O", 0.3363, 0.3611, 0.693], ["O", 0.9461, 0.8413, 0.6816], ["O", 0.1426, 0.6259, 0.6769], ["O", 0.2296, 0.0583, 0.8471], ["Nb", 0.1571, 0.3921, 0.7801], ["O", 0.5344, 0.1046, 0.9284], ["O", 0.5374, 0.3345, 0.6748], ["Nb", 0.8744, 0.2748, 0.8807], ["O", 0.2542, 0.2959, 0.8432], ["O", 0.3299, 0.3678, 0.7855], ["O", 0.6676, 0.1177, 0.6799], ["O", 0.128, 0.1501, 0.6718], ["O", 0.0181, 0.5162, 0.9633], ["O", 0.8206, 0.3607, 0.8484], ["O", 0.0801, 0.2141, 0.7957], ["O", 0.8387, 0.687, 0.9632], ["O", 0.5608, 0.9518, 0.7229], ["Nb", 0.7405, 0.0272, 0.7146], ["O", 0.0085, 0.3776, 0.7595], ["O", 0.0132, 0.4042, 0.9142], ["O", 0.6938, 0.3798, 0.6258], ["O", 0.3399, 0.0184, 0.7469], ["O", 0.8187, 0.6822, 0.6287], ["Pr", 0.0418, 0.8257, 0.8689], ["O", 0.7628, 0.4225, 0.7382], ["Nb", 0.9962, 0.1677, 0.6513], ["Pr", 0.5593, 0.6807, 0.9259], ["O", 0.4159, 0.2219, 0.8045], ["O", 0.6631, 0.8518, 0.6297], ["O", 0.8114, 0.9956, 0.6727], ["O", 0.2677, 0.4659, 0.7443], ["O", 0.5218, 0.4932, 0.6281], ["Nb", 0.6538, 0.4849, 0.651], ["O", 0.7798, 0.1402, 0.9611], ["O", 0.7688, 0.3294, 0.9047], ["O", 0.5754, 0.5166, 0.8966], ["O", 0.3169, 0.648, 0.626], ["O", 0.6424, 0.7613, 0.8697], ["Nb", 0.8236, 0.8218, 0.6561], ["O", 0.6234, 0.8414, 0.9634], ["O", 0.3181, 0.8413, 0.9131], ["O", 0.5295, 0.0337, 0.6239], ["Nb", 0.3194, 0.3402, 0.731], ["Pr", 0.5239, 0.3215, 0.9299], ["Nb", 0.2352, 0.1865, 0.8115], ["O", 0.5532, 0.5347, 0.8234], ["Nb", 0.9603, 0.8389, 0.9401], ["O", 0.9313, 0.6323, 0.9169], ["Pr", 0.5488, 0.1695, 0.7195], ["Nb", 0.3201, 0.2143, 0.8722], ["O", 0.0283, 0.8195, 0.7409], ["Nb", 0.6164, 0.0066, 0.9435], ["Nb", 0.0122, 0.4901, 0.8324]]}, "structure_after_r2scan": {"lattice_angstrom": [[9.567, 5.524, 0.0], [-9.567, 5.524, 0.0], [0.0, 0.0, 47.641]], "sites_fractional": [["Ga", 0.9976, 0.499, 0.5879], ["Ga", 0.171, 0.8328, 0.5897], ["Ga", 0.9953, 0.9968, 0.59], ["Ga", 0.1615, 0.3283, 0.5883], ["Ga", 0.331, 0.6614, 0.5872], ["Ga", 0.3323, 0.1664, 0.5904], ["Ga", 0.5005, 0.4977, 0.5891], ["Ga", 0.664, 0.8326, 0.5904], ["Ga", 0.5006, 0.0034, 0.5868], ["Ga", 0.6686, 0.3356, 0.5883], ["Ga", 0.8322, 0.6672, 0.5895], ["Ga", 0.8305, 0.1638, 0.589], ["N", 0.1653, 0.6649, 0.5751], ["N", 0.3323, 0.0011, 0.5756], ["N", 0.1639, 0.162, 0.5761], ["N", 0.3316, 0.4938, 0.5759], ["N", 0.4976, 0.8318, 0.5756], ["N", 0.4985, 0.3306, 0.5756], ["N", 0.6651, 0.6675, 0.5759], ["N", 0.8305, 0.9973, 0.5753], ["N", 0.6692, 0.1703, 0.5747], ["N", 0.8347, 0.504, 0.5749], ["N", 0.0027, 0.8331, 0.5771], ["N", 0.9966, 0.3317, 0.5754], ["Ga", 0.1662, 0.6667, 0.5343], ["Ga", 0.3328, 0.0005, 0.5346], ["Ga", 0.1663, 0.1654, 0.5349], ["Ga", 0.3333, 0.4987, 0.5345], ["Ga", 0.5006, 0.8333, 0.5345], ["Ga", 0.4996, 0.3326, 0.5347], ["Ga", 0.6666, 0.6673, 0.5349], ["Ga", 0.8329, 0.9995, 0.5347], ["Ga", 0.6679, 0.1679, 0.5341], ["Ga", 0.8335, 0.5009, 0.5343], ["Ga", 0.0005, 0.8334, 0.5353], ["Ga", 0.9991, 0.3329, 0.5344], ["N", 0.0, 0.5, 0.521], ["N", 0.1667, 0.8333, 0.521], ["N", 0.0, 0.0, 0.521], ["N", 0.1667, 0.3333, 0.521], ["N", 0.3333, 0.6667, 0.521], ["N", 0.3333, 0.1667, 0.521], ["N", 0.5, 0.5, 0.521], ["N", 0.6667, 0.8333, 0.521], ["N", 0.5, 0.0, 0.521], ["N", 0.6667, 0.3333, 0.521], ["N", 0.8333, 0.6667, 0.521], ["N", 0.8333, 0.1667, 0.521], ["Ga", 0.0, 0.5, 0.4799], ["Ga", 0.1667, 0.8333, 0.4799], ["Ga", 0.0, 0.0, 0.4799], ["Ga", 0.1667, 0.3333, 0.4799], ["Ga", 0.3333, 0.6667, 0.4799], ["Ga", 0.3333, 0.1667, 0.4799], ["Ga", 0.5, 0.5, 0.4799], ["Ga", 0.6667, 0.8333, 0.4799], ["Ga", 0.5, 0.0, 0.4799], ["Ga", 0.6667, 0.3333, 0.4799], ["Ga", 0.8333, 0.6667, 0.4799], ["Ga", 0.8333, 0.1667, 0.4799], ["N", 0.1667, 0.6667, 0.4665], ["N", 0.3333, 1.0, 0.4665], ["N", 0.1667, 0.1667, 0.4665], ["N", 0.3333, 0.5, 0.4665], ["N", 0.5, 0.8333, 0.4665], ["N", 0.5, 0.3333, 0.4665], ["N", 0.6667, 0.6667, 0.4665], ["N", 0.8333, 1.0, 0.4665], ["N", 0.6667, 0.1667, 0.4665], ["N", 0.8333, 0.5, 0.4665], ["N", 0.0, 0.8333, 0.4665], ["N", 1.0, 0.3333, 0.4665], ["Ga", 0.1667, 0.6667, 0.4254], ["Ga", 0.3333, 1.0, 0.4254], ["Ga", 0.1667, 0.1667, 0.4254], ["Ga", 0.3333, 0.5, 0.4254], ["Ga", 0.5, 0.8333, 0.4254], ["Ga", 0.5, 0.3333, 0.4254], ["Ga", 0.6667, 0.6667, 0.4254], ["Ga", 0.8333, 1.0, 0.4254], ["Ga", 0.6667, 0.1667, 0.4254], ["Ga", 0.8333, 0.5, 0.4254], ["Ga", 0.0, 0.8333, 0.4254], ["Ga", 1.0, 0.3333, 0.4254], ["N", 0.0, 0.5, 0.412], ["N", 0.1667, 0.8333, 0.412], ["N", 0.0, 0.0, 0.412], ["N", 0.1667, 0.3333, 0.412], ["N", 0.3333, 0.6667, 0.412], ["N", 0.3333, 0.1667, 0.412], ["N", 0.5, 0.5, 0.412], ["N", 0.6667, 0.8333, 0.412], ["N", 0.5, 0.0, 0.412], ["N", 0.6667, 0.3333, 0.412], ["N", 0.8333, 0.6667, 0.412], ["N", 0.8333, 0.1667, 0.412], ["Ga", 0.0, 0.5, 0.3709], ["Ga", 0.1667, 0.8333, 0.3709], ["Ga", 0.0, 0.0, 0.3709], ["Ga", 0.1667, 0.3333, 0.3709], ["Ga", 0.3333, 0.6667, 0.3709], ["Ga", 0.3333, 0.1667, 0.3709], ["Ga", 0.5, 0.5, 0.3709], ["Ga", 0.6667, 0.8333, 0.3709], ["Ga", 0.5, 0.0, 0.3709], ["Ga", 0.6667, 0.3333, 0.3709], ["Ga", 0.8333, 0.6667, 0.3709], ["Ga", 0.8333, 0.1667, 0.3709], ["N", 0.1667, 0.6667, 0.3574], ["N", 0.3333, 1.0, 0.3574], ["N", 0.1667, 0.1667, 0.3574], ["N", 0.3333, 0.5, 0.3574], ["N", 0.5, 0.8333, 0.3574], ["N", 0.5, 0.3333, 0.3574], ["N", 0.6667, 0.6667, 0.3574], ["N", 0.8333, 1.0, 0.3574], ["N", 0.6667, 0.1667, 0.3574], ["N", 0.8333, 0.5, 0.3574], ["N", 0.0, 0.8333, 0.3574], ["N", 1.0, 0.3333, 0.3574], ["H", 0.3333, 1.0, 0.336], ["H", 0.1667, 0.1667, 0.336], ["H", 0.3333, 0.5, 0.336], ["H", 0.5, 0.8333, 0.336], ["H", 0.6667, 0.6667, 0.336], ["H", 0.6667, 0.1667, 0.336], ["H", 0.8333, 0.5, 0.336], ["H", 0.0, 0.8333, 0.336], ["H", 1.0, 0.3333, 0.336], ["Ga", 0.0044, 0.5014, 0.001], ["Ga", 0.1665, 0.8372, 0.9993], ["Ga", 0.0021, 0.0012, 0.9998], ["Ga", 0.167, 0.3322, 0.9991], ["Ga", 0.3376, 0.6712, 0.0058], ["Ga", 0.3388, 0.1661, 0.9978], ["Ga", 0.5048, 0.4991, 0.9968], ["Ga", 0.6656, 0.8333, 0.0008], ["Ga", 0.4913, 0.996, 0.002], ["Ga", 0.6771, 0.3405, 0.9982], ["Ga", 0.8336, 0.6699, 0.0004], ["Ga", 0.829, 0.1628, 0.999], ["N", 0.1698, 0.6708, 0.0135], ["N", 0.3293, 0.9994, 0.0147], ["N", 0.1715, 0.1685, 0.0123], ["N", 0.3358, 0.5007, 0.012], ["N", 0.502, 0.8352, 0.0159], ["N", 0.5063, 0.3349, 0.0121], ["N", 0.665, 0.6662, 0.0133], ["N", 0.8347, 0.0007, 0.0131], ["N", 0.6641, 0.1672, 0.0125], ["N", 0.8389, 0.5048, 0.0135], ["N", 0.0007, 0.8348, 0.014], ["N", 0.9983, 0.3295, 0.0126], ["Ga", 0.1661, 0.668, 0.055], ["Ga", 0.3322, 0.0003, 0.0547], ["Ga", 0.1678, 0.1664, 0.0536], ["Ga", 0.3343, 0.4986, 0.0542], ["Ga", 0.5015, 0.8346, 0.056], ["Ga", 0.501, 0.3332, 0.0533], ["Ga", 0.666, 0.6661, 0.0541], ["Ga", 0.834, 0.0003, 0.0541], ["Ga", 0.6665, 0.1676, 0.0539], ["Ga", 0.8332, 0.5005, 0.0544], ["Ga", 0.0, 0.8336, 0.0544], ["Ga", 0.9995, 0.3319, 0.054], ["N", 0.0, 0.5, 0.0679], ["N", 0.1667, 0.8333, 0.0679], ["N", 0.0, 0.0, 0.0679], ["N", 0.1667, 0.3333, 0.0679], ["N", 0.3333, 0.6667, 0.0679], ["N", 0.3333, 0.1667, 0.0679], ["N", 0.5, 0.5, 0.0679], ["N", 0.6667, 0.8333, 0.0679], ["N", 0.5, 0.0, 0.0679], ["N", 0.6667, 0.3333, 0.0679], ["N", 0.8333, 0.6667, 0.0679], ["N", 0.8333, 0.1667, 0.0679], ["Ga", 0.0, 0.5, 0.109], ["Ga", 0.1667, 0.8333, 0.109], ["Ga", 0.0, 0.0, 0.109], ["Ga", 0.1667, 0.3333, 0.109], ["Ga", 0.3333, 0.6667, 0.109], ["Ga", 0.3333, 0.1667, 0.109], ["Ga", 0.5, 0.5, 0.109], ["Ga", 0.6667, 0.8333, 0.109], ["Ga", 0.5, 0.0, 0.109], ["Ga", 0.6667, 0.3333, 0.109], ["Ga", 0.8333, 0.6667, 0.109], ["Ga", 0.8333, 0.1667, 0.109], ["N", 0.1667, 0.6667, 0.1225], ["N", 0.3333, 1.0, 0.1225], ["N", 0.1667, 0.1667, 0.1225], ["N", 0.3333, 0.5, 0.1225], ["N", 0.5, 0.8333, 0.1225], ["N", 0.5, 0.3333, 0.1225], ["N", 0.6667, 0.6667, 0.1225], ["N", 0.8333, 1.0, 0.1225], ["N", 0.6667, 0.1667, 0.1225], ["N", 0.8333, 0.5, 0.1225], ["N", 0.0, 0.8333, 0.1225], ["N", 1.0, 0.3333, 0.1225], ["Ga", 0.1667, 0.6667, 0.1635], ["Ga", 0.3333, 1.0, 0.1635], ["Ga", 0.1667, 0.1667, 0.1635], ["Ga", 0.3333, 0.5, 0.1635], ["Ga", 0.5, 0.8333, 0.1635], ["Ga", 0.5, 0.3333, 0.1635], ["Ga", 0.6667, 0.6667, 0.1635], ["Ga", 0.8333, 1.0, 0.1635], ["Ga", 0.6667, 0.1667, 0.1635], ["Ga", 0.8333, 0.5, 0.1635], ["Ga", 0.0, 0.8333, 0.1635], ["Ga", 1.0, 0.3333, 0.1635], ["N", 0.0, 0.5, 0.177], ["N", 0.1667, 0.8333, 0.177], ["N", 0.0, 0.0, 0.177], ["N", 0.1667, 0.3333, 0.177], ["N", 0.3333, 0.6667, 0.177], ["N", 0.3333, 0.1667, 0.177], ["N", 0.5, 0.5, 0.177], ["N", 0.6667, 0.8333, 0.177], ["N", 0.5, 0.0, 0.177], ["N", 0.6667, 0.3333, 0.177], ["N", 0.8333, 0.6667, 0.177], ["N", 0.8333, 0.1667, 0.177], ["Ga", 0.0, 0.5, 0.2181], ["Ga", 0.1667, 0.8333, 0.2181], ["Ga", 0.0, 0.0, 0.2181], ["Ga", 0.1667, 0.3333, 0.2181], ["Ga", 0.3333, 0.6667, 0.2181], ["Ga", 0.3333, 0.1667, 0.2181], ["Ga", 0.5, 0.5, 0.2181], ["Ga", 0.6667, 0.8333, 0.2181], ["Ga", 0.5, 0.0, 0.2181], ["Ga", 0.6667, 0.3333, 0.2181], ["Ga", 0.8333, 0.6667, 0.2181], ["Ga", 0.8333, 0.1667, 0.2181], ["N", 0.1667, 0.6667, 0.2315], ["N", 0.3333, 1.0, 0.2315], ["N", 0.1667, 0.1667, 0.2315], ["N", 0.3333, 0.5, 0.2315], ["N", 0.5, 0.8333, 0.2315], ["N", 0.5, 0.3333, 0.2315], ["N", 0.6667, 0.6667, 0.2315], ["N", 0.8333, 1.0, 0.2315], ["N", 0.6667, 0.1667, 0.2315], ["N", 0.8333, 0.5, 0.2315], ["N", 0.0, 0.8333, 0.2315], ["N", 1.0, 0.3333, 0.2315], ["H", 0.3333, 1.0, 0.2529], ["H", 0.1667, 0.1667, 0.2529], ["H", 0.3333, 0.5, 0.2529], ["H", 0.5, 0.8333, 0.2529], ["H", 0.6667, 0.6667, 0.2529], ["H", 0.6667, 0.1667, 0.2529], ["H", 0.8333, 0.5, 0.2529], ["H", 0.0, 0.8333, 0.2529], ["H", 1.0, 0.3333, 0.2529], ["O", 0.51, 0.3011, 0.8623], ["Nb", 0.6389, 0.9946, 0.6485], ["O", 0.0763, 0.6601, 0.8439], ["Pr", 0.6094, 0.1911, 0.8291], ["O", 0.6866, 0.6472, 0.6752], ["O", 0.6472, 0.9155, 0.9107], ["O", 0.7766, 0.1449, 0.7364], ["Nb", 0.8118, 0.3091, 0.7683], ["O", 0.3428, 0.0654, 0.6875], ["O", 0.9084, 0.9359, 0.8552], ["O", 0.2116, 0.8282, 0.6279], ["O", 0.8522, 0.8378, 0.9099], ["O", 0.995, 0.4953, 0.627], ["O", 0.8167, 0.1373, 0.6279], ["Nb", 0.9665, 0.4629, 0.6646], ["O", 0.741, 0.0851, 0.8596], ["O", 0.3415, 0.5723, 0.9258], ["O", 0.0533, 0.3781, 0.8598], ["Nb", 0.6261, 0.5681, 0.8599], ["O", 0.1131, 0.2832, 0.6256], ["O", 0.3699, 0.1494, 0.961], ["O", 0.736, 0.382, 0.9593], ["O", 0.3517, 0.1149, 0.9037], ["Nb", 0.199, 0.3986, 0.9246], ["O", 0.6983, 0.1507, 0.7887], ["O", 0.125, 0.9054, 0.9124], ["Nb", 0.5435, 0.4205, 0.7863], ["O", 0.1713, 0.3298, 0.9605], ["O", 0.927, 0.4644, 0.7959], ["O", 0.8048, 0.6211, 0.8571], ["O", 0.9602, 0.9819, 0.6287], ["O", 0.8267, 0.4938, 0.6767], ["O", 0.4515, 0.844, 0.6655], ["O", 0.519, 0.4899, 0.959], ["O", 0.6722, 0.3652, 0.7932], ["O", 0.1532, 0.8491, 0.961], ["O", 0.6325, 0.5624, 0.7619], ["O", 0.9186, 0.127, 0.8965], ["Nb", 0.1531, 0.9535, 0.7545], ["O", 0.965, 0.2955, 0.6735], ["O", 0.775, 0.8577, 0.7267], ["O", 0.4663, 0.2959, 0.7456], ["O", 0.2679, 0.3055, 0.902], ["Nb", 0.3156, 0.9644, 0.9328], ["O", 0.1584, 0.1186, 0.7387], ["O", 0.1736, 0.4938, 0.8093], ["O", 0.1393, 0.977, 0.7933], ["O", 0.9975, 0.9883, 0.9611], ["Nb", 0.7872, 0.9541, 0.8773], ["Nb", 0.2772, 0.7385, 0.6509], ["O", 0.444, 0.929, 0.9656], ["Pr", 0.7936, 0.6619, 0.7229], ["Nb", 0.9017, 0.4617, 0.9338], ["O", 0.3276, 0.1675, 0.6291], ["Nb", 0.329, 0.1942, 0.6679], ["O", 0.3301, 0.3333, 0.6962], ["O", 0.9553, 0.8263, 0.6809], ["O", 0.1375, 0.6136, 0.6774], ["O", 0.2192, 0.0448, 0.8505], ["Nb", 0.1569, 0.368, 0.7819], ["O", 0.5468, 0.1031, 0.9279], ["O", 0.5317, 0.3304, 0.6731], ["Nb", 0.8883, 0.2698, 0.8797], ["O", 0.2657, 0.2885, 0.8433], ["O", 0.3257, 0.3317, 0.7851], ["O", 0.6625, 0.0903, 0.6821], ["O", 0.1262, 0.1395, 0.6716], ["O", 0.0292, 0.5093, 0.9632], ["O", 0.8266, 0.3525, 0.8475], ["O", 0.0817, 0.193, 0.7995], ["O", 0.835, 0.6944, 0.9623], ["O", 0.5439, 0.9094, 0.7227], ["Nb", 0.7251, 0.9872, 0.7152], ["O", 0.9997, 0.335, 0.7623], ["O", 0.0301, 0.3997, 0.9137], ["O", 0.6958, 0.375, 0.6258], ["O", 0.3223, 0.9773, 0.747], ["O", 0.8201, 0.6759, 0.6283], ["Pr", 0.0273, 0.815, 0.8685], ["O", 0.7402, 0.3585, 0.7387], ["Nb", 0.9947, 0.1594, 0.6518], ["Pr", 0.5945, 0.6806, 0.9266], ["O", 0.4144, 0.1927, 0.8072], ["O", 0.6598, 0.8439, 0.6295], ["O", 0.8132, 0.9812, 0.6728], ["O", 0.2629, 0.4361, 0.746], ["O", 0.5224, 0.491, 0.6274], ["Nb", 0.6519, 0.4804, 0.6503], ["O", 0.7824, 0.1335, 0.9608], ["O", 0.7841, 0.3239, 0.9043], ["O", 0.5784, 0.5015, 0.8975], ["O", 0.3105, 0.635, 0.6257], ["O", 0.6374, 0.7408, 0.8695], ["Nb", 0.8327, 0.8162, 0.6566], ["O", 0.6275, 0.8369, 0.9636], ["O", 0.3411, 0.8442, 0.9144], ["O", 0.5318, 0.0317, 0.6245], ["Nb", 0.3101, 0.3036, 0.734], ["Pr", 0.535, 0.317, 0.9303], ["Nb", 0.2331, 0.1588, 0.8134], ["O", 0.5551, 0.5106, 0.8218], ["Nb", 0.9714, 0.8396, 0.939], ["O", 0.937, 0.6247, 0.9184], ["Pr", 0.5351, 0.1277, 0.7221], ["Nb", 0.3252, 0.2127, 0.8734], ["O", 0.0117, 0.785, 0.7428], ["Nb", 0.6212, 0.9986, 0.9428], ["Nb", 0.0136, 0.4872, 0.8305]]}, "definitions": "The barrier for holes is the channel's valence edge less the insulator's, and that for electrons is the insulator's conduction edge less the channel's. By our own rule, the glass's valence edge passes over one filled level for every 20 anions, which in oxides usually puts it 0.2 to 0.7 eV under the highest, and with nitrogen can put it further. Its conduction edge passes over up to as many empty levels that are spread over fewer than ten atoms.", "run_times": ["r²SCAN and HSE06 on the channel's crystal in our DFT code (4 atoms): 11 s on 16 vCPUs (Intel Xeon).", "melt, quench and vibrations of the glass with PET-MAD, 6 runs (99 atoms): 1,086 to 1,488 s each on 4 vCPUs (Intel Xeon).", "r²SCAN relaxation of the glass in our DFT code, 6 runs (99 atoms): 230 to 837 s each on 16 vCPUs (AMD EPYC).", "levels of the glass in our DFT code, once with HSE06 and twice with dielectric-dependent PBE0, 6 runs (99 atoms): 269 to 828 s each on 16 vCPUs (AMD EPYC, Intel Xeon).", "melt and quench of the insulator on the channel with PET-MAD, 10 runs (276 atoms): 1,212 to 19,611 s each on 16 vCPUs (AMD EPYC).", "r²SCAN relaxation of the stack in our DFT code, 10 runs (366 atoms): 498 to 903 s each on 16 vCPUs (AMD EPYC, Intel Xeon)."]}